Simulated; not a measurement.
{"formula": "Cs2SO4", "space_group": "Pnma", "property": "the electronic and static permittivities, Born charges and optical vibrations at Γ", "method": {"name": "the dielectric response, starting from the crystal as relaxed in PBE", "program": "our DFT code", "run_in": "PBE", "as_run": ["Our DFT code calculated the response to a field and the vibrations at Γ by perturbation theory in PBE, for the relaxed crystal."], "by_quantity": ["birefringence: PBE, of the electrons alone, at long wavelengths; in size", "refractive index: PBE, of the electrons alone, at long wavelengths"], "in_general": "Perturbation theory gives the electronic permittivity and, except in most magnets, the Born charges. Where it can't take the ground state's functional, another stands in. Harmonic vibrations give the ions' part. Against measurements, r²SCAN's electronic permittivity was typically 5% off (HSE06's 2%), at worst 31% high or 66% low, and the top frequency 3%. Across 120 crystals, r²SCAN's static permittivity was typically 4% off below 20, and 21% above. Our DFT code gives the electrons' response and force constants. A repeat uses VASP. Our own scripts take slopes where runs give only forces or Berry phases, impose symmetry and sum rules, find the modes, and apply Gonze and Lee's formulas."}, "notes": ["Our DFT code calculated the response to a field and the vibrations at Γ by perturbation theory in PBE, for the relaxed crystal."], "structure": {"cell": {"a": 8.485, "b": 6.344, "c": 11.185}, "sites": [["Cs", "4c", 0.0078, 0.25, 0.196], ["Cs", "4c", 0.3297, 0.25, 0.9105], ["S", "4c", 0.2613, 0.25, 0.5835], ["O", "4c", 0.204, 0.25, 0.4559], ["O", "4c", 0.4377, 0.25, 0.5868], ["O", "8d", 0.1995, 0.0564, 0.6454]], "relaxed_in": "PBE", "starting_structure": "a measured one from the Crystallography Open Database"}, "values": {"electronic_permittivity": 2.48, "static_permittivity": 8.6, "refractive_index": 1.574, "birefringence": 0.008, "lowest_optical_vibration_at_Γ_in_cm⁻¹": 32, "highest_vibration_at_Γ_without_the_longitudinal_shift_in_cm⁻¹": 1085, "highest_vibration_at_Γ_with_the_longitudinal_shift_in_cm⁻¹": 1100}, "notes_on_the_results": {"notes": ["Electronic permittivity ε∞, with the ions held: 2.46 along a, 2.49 along b and 2.48 along c, with a mean of 2.48. Well below the gap and above the vibrations, the mean gives a refractive index of 1.574, and the birefringence is 0.008.", "Born charges in e, as means over directions: Cs1 +1.39, Cs2 +1.34, S +3.18, O1 −1.50 (principal values −2.26, −1.13 and −1.09), O2 −1.43 (principal values −2.21, −1.06 and −1.01), O3 −1.49 (principal values −2.33, −1.10 and −1.06).", "Static permittivity, with the ions free and the cell held: 8.43 along a, 9.03 along b and 8.25 along c, with a mean of 8.57. Of the 6.09 that the ions add to the mean, 1.39 comes from the vibration at 84 cm⁻¹ (kinetic energy 50% O, 29% Cs and 20% S), 1.25 from that at 80 cm⁻¹ (62% O, 23% Cs and 16% S) and 0.74 from that at 70 cm⁻¹ (60% O and 32% Cs). The lowest vibration that adds 0.1 or more is at 47 cm⁻¹ (96% Cs), and adds 0.24. The polar vibrations' mean frequency, weighted by what each adds and taken over inverse squares, is 77 cm⁻¹.", "Optical vibrations at Γ, without the longitudinal shift, run from 32 to 1085 cm⁻¹, and number 81. The lowest one's kinetic energy is 76% Cs and 20% O, and the highest one's 54% O and 46% S. With the field that a long polar wave brings, the highest frequency in any direction is 1100 cm⁻¹."]}, "run_times": {"this_calculation": ["Our DFT code, PBE DFPT Γ-point phonons, permittivity and Born charges with their ground state (28 atoms, 18 k-points): 6.5 min on 16 vCPUs (Intel Xeon)."]}}